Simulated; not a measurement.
{"formula": "VNi6Cu2", "space_group": "P-62m", "property": "relaxed structure and formation energy", "method": {"name": "r²SCAN", "program": "dft", "known_error": "On alloys and other crystals with few anions or none in our tests, it missed measured formation enthalpies by 0.05 eV per atom and volumes by 1.5% on average. Its competing phases and elements may have used any of our builds. Put on one zero, their energies agreed within 0.13 meV per atom in nine of ten, but about one magnetic run in fifty ended in another state."}, "notes": ["A learned potential took the relaxation's first steps, and DFT finished it. No distortion of lower symmetry was looked for, except any that an order of spins or orbitals brings, so the crystal may be unstable against one.", "The hull is built from a list of measured and predicted phases of these elements, in the same method. Most of those were relaxed by a learned potential and then loosely by DFT, which in a few left the potential's cell as it was.", "In our tests the cohesive energies of 22 transition metals missed by 0.4 eV per atom on average, and a compound carries its elements' errors in proportion.", "The states at the Fermi level are averaged over about 0.1 eV.", "A label such as Ni1 counts that element's sites, in the structure's order.", "The formation energy is relative to bcc V, ferromagnetic fcc Ni and fcc Cu.", "Our list of phases has no other structure of this formula, so none was compared."], "structure": {"cell": {"a": 6.814, "c": 2.452}, "sites": [["V", "1a", 0, 0, 0], ["Ni", "3f", 0.3489, 0, 0], ["Ni", "3g", 0.6946, 0, 0.5], ["Cu", "2d", "1/3", "2/3", 0.5]], "relaxed_in": "r²SCAN", "before_relaxation": {"source": "a calculated one from the Alexandria database", "space_group": "P-62m", "cell": {"a": 6.902, "c": 2.481}, "sites": [["V", "1a", 0, 0, 0], ["Ni", "3f", 0.349, 0, 0], ["Ni", "3g", 0.6954, 0, 0.5], ["Cu", "2d", "1/3", "2/3", 0.5]]}}, "values": {"formation_energy_eV_per_atom": 0.017, "energy_above_hull_meV_per_atom": 117, "cohesive_energy_eV_per_atom": 4.47, "band_gap_eV": 0.0, "states_at_fermi_level_per_eV_per_atom": 0.65, "unenhanced_sommerfeld_coefficient_mJ_per_K2_per_mol_of_atoms": 1.53, "density_g_per_cm3": 8.93, "volume_Å3_per_atom": 10.95, "magnetic_order": "none", "dimensions_of_bonding": 3, "is_polar": false, "nearest_neighbours_Å": {"Ni–Cu": 2.37, "V–Ni": 2.38}, "neighbours": {"V": "9 Ni (3 at 2.38 and 6 at 2.42 Å) and 2 V at 2.45 Å", "Ni1": "1 V at 2.38 Å, 8 Ni (2 at 2.45, 4 at 2.56 and 2 at 2.66 Å) and 4 Cu at 2.54 Å", "Ni2": "2 Cu at 2.37 Å, 2 V at 2.42 Å and 8 Ni (2 at 2.45, 4 at 2.56 and 2 at 2.66 Å) [anticuboctahedron]", "Cu": "9 Ni (3 at 2.37 and 6 at 2.54 Å) and 2 Cu at 2.45 Å"}, "lowest_mixture_of_other_formulas": [{"formula": "VNi3", "space_group": "I4/mmm", "share_of_atoms": 0.444, "formation_energy_eV_per_atom": -0.223, "structure_is_from": "the Materials Project"}, {"formula": "Ni", "share_of_atoms": 0.333}, {"formula": "Cu", "share_of_atoms": 0.222}], "energy_above_that_mixture_meV_per_atom": 117}, "notes_on_the_results": {"notes": ["No lower state came from starting with parallel or opposed spins. The first, coarse run had moments, which died in the relaxation."]}, "run_times": {"relaxation_and_ground_state": ["The learned potential PET-OMat, first guess at the structure, which DFT may not use (9 atoms): 11 s on 4 vCPUs (AMD EPYC).", "r²SCAN single point, 11 runs: from 9 s (9 atoms, 350 k-points, light settings) to 90 s (18 atoms, 175 k-points, spin-polarised, light settings) on 4 vCPUs (Intel Xeon), summing to 7.3 min.", "r²SCAN single point (18 atoms, 252 k-points, spin-polarised, light settings): 66 s on 16 vCPUs (Intel Xeon).", "r²SCAN relaxation, 3 runs (9 atoms): from 15 s (1,280 k-points, 5 steps) to 45 s (540 k-points, spin-polarised, 6 steps) on 16 vCPUs, summing to 93 s.", "r²SCAN single point with band energies (9 atoms, 576 k-points, bands at 214 k-points): 80 s on 4 vCPUs (Intel Xeon).", "Together these used 78 vCPU-minutes."]}}